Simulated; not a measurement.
{"formula": "FeTi3Sn2(PO4)6", "space_group": "P1", "property": "orbital make-up of the electronic states", "method": {"name": "r²SCAN+U (U = 2.5 eV on Fe and 1.4 eV on Ti), with Löwdin's projections of the states", "program": "our DFT code", "known_error": "In our tests on eleven compounds of Cr to Ni, VASP's U, which acts on other orbitals than our DFT code's, gave the d states 1 to 9 points more of the valence edge, in one made the lowest empty state another band's, and moved the d states' centre up by up to 0.4 eV and the anion's p down by up to 0.6 in the five where those were compared, while another choice of orbitals often changes a share by 10 to 60% of itself."}, "notes": ["Our DFT code projects the states on free atoms' orbitals, made orthogonal by Löwdin's method, and our own script averages over energy, so counts and shares are approximate.", "A shell's centre is the mean energy of the middle 80% of its filled states, over all its element's atoms, and its marks are the means around their 10% and 90% points. Its count includes its share of the bonds, so a formally empty shell has one too.", "What a shell has below the lowest energy that is counted, as in the 2s bands of N, O and F, is left out, so its count can be short.", "Energies are from the valence-band top, and states are counted down to −12 eV, or −17 for Sn 5s. A shell may have gaps between its marks, so its centre is a mean and needn't be a level. Weight in a distant band can pull a mark far out, and the centre too.", "The U lowers the filled states of the shell that it acts on and raises the empty ones, so these figures depend on its size.", "The shares of the highest filled and the lowest empty state are means over any states that are degenerate with them. Those within 0.3 eV can differ, since a flatter band nearby can outweigh that state.", "The rest of the states lies in shells that aren't named, such as most elements' outer s, or in no orbital, as between the atoms. Most metals' empty p shells aren't projected on, so their neighbours' counts and shares take in part of that weight.", "These states are calculated without spin–orbit coupling, which would split Sn 5p.", "The remaining notes are on the crystal's structure and ground state.", "In our tests on oxides, the gap in r²SCAN with a U missed measured ones by 0.5 eV on average, and was about as often too wide as too narrow.", "r²SCAN+U can choose the wrong magnetic order, or give one to a crystal that really has none.", "With a U, an order of the d orbitals can distort a crystal far more than it really does."], "caution": "The crystal's structure or ground state is in some doubt; see the notes after the results.", "values": {"filled_shells": {"Fe 3d": {"electrons_per_atom": 6.1, "centre_eV": -3.34, "lower_mark_eV": -6.3, "upper_mark_eV": -0.3}, "Ti 3d": {"electrons_per_atom": 1.9, "centre_eV": -6.08, "lower_mark_eV": -9.4, "upper_mark_eV": -3.3}, "Sn 5s": {"electrons_per_atom": 1.8, "centre_eV": -4.76, "lower_mark_eV": -9.7, "upper_mark_eV": -2.0}, "Sn 5p": {"electrons_per_atom": 0.9, "centre_eV": -4.84, "lower_mark_eV": -8.9, "upper_mark_eV": -2.0}, "P 3p": {"electrons_per_atom": 1.0, "centre_eV": -7.3, "lower_mark_eV": -8.6, "upper_mark_eV": -4.5}, "O 2p": {"electrons_per_atom": 5.0, "centre_eV": -5.08, "lower_mark_eV": -8.6, "upper_mark_eV": -2.7}}, "shares_within_0.3_eV_of_the_valence_band_top_percent": {"Fe 3d": 89, "O 2p": 7, "Ti 3d": 1, "P 3p": 1, "the rest": 2}, "shares_within_0.3_eV_of_the_conduction_band_bottom_percent": {"Ti 3d": 81, "O 2p": 12, "P 3p": 2, "Sn 5p": 1, "the rest": 3}, "shares_of_the_highest_filled_state_percent": {"Fe 3d": 89, "O 2p": 8, "Ti 3d": 1, "the rest": 2}, "shares_of_the_lowest_empty_state_percent": {"Ti 3d": 82, "O 2p": 11, "P 3p": 2, "Sn 5p": 1, "the rest": 4}, "other_spins_edge_below_the_valence_band_top_eV": 1.53, "other_spins_edge_above_the_conduction_band_bottom_eV": 0.02, "top_and_bottom_have_opposite_spins": false}, "structure": {"cell": {"a": 8.374, "b": 8.376, "c": 9.143, "alpha": 90.04, "beta": 117.13, "gamma": 119.96}, "sites": [["Fe", "1a", 0, 0, 0], ["Ti", "1a", 0.0244, 0.5127, 0.5374], ["Ti", "1a", 0.6107, 0.3056, 0.9181], ["Ti", "1a", 0.6307, 0.8163, 0.4467], ["Sn", "1a", 0.2641, 0.1332, 0.3976], ["Sn", "1a", 0.3534, 0.6774, 0.029], ["P", "1a", 0.1038, 0.4172, 0.2267], ["P", "1a", 0.1111, 0.2061, 0.733], ["P", "1a", 0.5246, 0.9062, 0.7315], ["P", "1a", 0.5404, 0.1235, 0.2286], ["P", "1a", 0.8099, 0.6882, 0.2271], ["P", "1a", 0.8231, 0.619, 0.732], ["O", "1a", 0.0037, 0.8024, 0.8784], ["O", "1a", 0.0697, 0.2033, 0.8771], ["O", "1a", 0.0732, 0.2189, 0.2056], ["O", "1a", 0.1226, 0.4769, 0.3932], ["O", "1a", 0.1492, 0.3889, 0.6796], ["O", "1a", 0.2884, 0.7614, 0.6778], ["O", "1a", 0.307, 0.1973, 0.7811], ["O", "1a", 0.3255, 0.571, 0.2466], ["O", "1a", 0.3526, 0.134, 0.2082], ["O", "1a", 0.4916, 0.9212, 0.2475], ["O", "1a", 0.5366, 0.8866, 0.5662], ["O", "1a", 0.5582, 0.1425, 0.0705], ["O", "1a", 0.58, 0.1105, 0.7791], ["O", "1a", 0.6529, 0.5133, 0.0686], ["O", "1a", 0.6648, 0.4687, 0.7775], ["O", "1a", 0.6712, 0.8683, 0.8753], ["O", "1a", 0.6763, 0.7564, 0.2475], ["O", "1a", 0.6805, 0.6532, 0.5678], ["O", "1a", 0.7479, 0.2698, 0.3948], ["O", "1a", 0.9143, 0.0292, 0.5682], ["O", "1a", 0.9146, 0.6453, 0.3926], ["O", "1a", 0.9172, 0.5303, 0.6791], ["O", "1a", 0.9271, 0.4163, 0.0689], ["O", "1a", 0.9876, 0.8561, 0.2067]], "relaxed_in": "r²SCAN+U (U = 2.5 eV on Fe and 1.4 eV on Ti)", "starting_structure": "a calculated one from the Materials Project"}, "ground_state": {"method": "r²SCAN+U", "program": "our DFT code", "energy_above_hull_meV_per_atom": 5, "magnetic_order": "ferromagnetic", "kind_of_order_is_decided_in_this_method": false}, "notes_on_the_results": {"notes": ["The remaining notes are on the crystal's structure and ground state.", "The crystal's structure is within 0.1 Å of space group R3.", "The crystal's relaxation began in space group R3 with 36 atoms in the primitive cell, and didn't keep that symmetry.", "The magnetic order is undecided, since the lowest states are too close to rank with confidence. The spins lie 8.4 Å or more apart and hardly couple, so they would be paramagnetic at all but the lowest temperatures.", "The electrons with a U may settle in several states, and this is the lowest that a search found in this cell."]}, "run_times": {"this_property": ["Our DFT code, r²SCAN+U single point with density of states (36 atoms, 4×4×4 k-mesh, 504-point k-mesh for the density of states, spin-polarised): 12 min on 16 vCPUs (AMD EPYC)."]}}